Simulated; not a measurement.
{"film": "amorphous In–Ga oxide (In:Ga = 2:1)", "defect": "an oxygen vacancy", "method": "Plane-wave PAW DFT in VASP 6.6.1, with the potentials In_d, Ga_d_GW, Zn, O and H, at 450 eV, in a periodic amorphous cell of about 72 metal atoms, made self-consistent at the one k-point (¼, ¼, ¼). Each run begins with a rough one in PBEsol, which in a charged cell gives a BRMIX warning, as it starts from neutral atoms. Every run is a single point at a structure that r²SCAN relaxed in our DFT code, in a cell that a learned potential had quenched. A defect's structure is a minimum from a search about one site. It needn't be the lowest there, nor its charge the stable one. The cell has one defect for about 100 O, and a uniform background cancels any charge. Its O are matched to the perfect film's by the least movement, which also names any vacant site, and a distance from the defect is from the nearest of that site and its H. The O K edge is the absorption of X-rays by one O's 1s electron, in the dipole approximation, as the mean of three polarisations. The cell is made self-consistent, without spin, with a whole 1s electron or half of one taken from that O and from the cell, in the meta-GGA r²SCAN or LAK. With that density held, the empty levels are found at four special k-points. A line's energy is its level, plus the cost in total energy of the whole hole in the same functional, plus one constant for each method, which puts crystalline ZnO's highest peak at 537.6 eV, the median of seven published spectra, which span 1.1 eV. Lines are Gaussians, 1 eV wide at half height, and there are no vibrations or excitations of a second electron. Everything is for 528 to 548 eV. The edge is where the cross-section first reaches 0.25 Mb, the mean energy is weighted by it, and a peak is a maximum that stands out by 3% of the highest. An initial-state shift is the depth of r²SCAN's 1s level with no hole, less the mean in the perfect cell. For that, the levels of the half of the atoms that lie furthest from the defect are aligned with the perfect cell's. The O is the hydroxyl's, or at a vacancy the one within 4 Å whose level the vacancy changes most, up or down. It's compared with the O at the same site of the perfect film. A film's spectrum would be the mean over all its O. In, Ga and Zn count as bonded to O within 2.65, 2.35 and 2.5 Å, and to H within 2.45, 2.2 and 2.25, and H to O within 1.3.", "film's_making": "The film is modelled by 8 cubic, periodic and stoichiometric cells of 180 atoms, with no surface and no hydrogen of their own. A learned potential cooled each from a melt, at 10 K/ps from 1,900 to 700 K, at no pressure. r²SCAN relaxed the cells to zero pressure, though a cube keeps a shear stress of about 1 GPa, and aged them: it put a vacancy (neutral, and +2) or a proton at each O, or a hydride beside each metal atom, relaxed, undid that and relaxed again, and kept any form that was over 0.04 eV lower with no O–O or metal–metal bond. A wider search can still find lower ones. A sputtered or ALD film isn't made so, and its structure may differ.", "known_errors": "At three sites in r²SCAN with a whole hole, a 3×3×3 mesh in place of the four k-points changed the cross-section by 1% on average, and moved the edge and peaks by at most 0.1 eV, though a faint peak can come or go. No larger cell was tried, and no second code has repeated a spectrum.", "lab_check": "Six measured peaks of crystalline β-Ga₂O₃, In₂O₃ and Mg(OH)₂ were compared with our nearest ones. On the scale that we had fixed beforehand, from the highest peaks of ZnO and MgO, r²SCAN's with a whole hole were 1.0 eV off on average, or 30% of the peaks' spacing, which misses our bar of 15%. That matched different peaks of MgO, so after seeing the spectra we set the scale here on ZnO alone. On it the miss is 0.5 eV (15%) with a whole hole in either functional, which is no fresh test. Half a hole does as well on the oxides, but gives no separate first peak in the hydroxide. The heights weren't checked, and we found no measured spectrum of a film like these or of a defect.", "series": "O K edges: oxygen vacancies in amorphous In–Ga oxide (In:Ga = 2:1)", "cell": {"name": "cell 4, site 85", "atoms_with_no_defect": "In48 Ga24 O108", "side_Å": 13.19, "film's_density_g/cm³": 6.44}, "charge": "0", "metals_about_the_vacant_site_in_the_perfect_film": "In2Ga2", "atoms_within_4_Å_of_the_defect_or_described_below,_by_their_numbers_in_this_cell,_xyz_in_Å": "the vacant site: 0.00 0.00 0.00; In 19: -1.41 1.05 0.42; Ga 50: -0.74 -1.35 -1.02; In 47: 1.30 -1.04 1.27; O 152: 0.27 0.14 -2.14; Ga 60: 1.37 1.38 -1.22; O 178: 2.32 0.02 -0.27; O 111: 0.62 -2.51 -0.15; O 116: -0.34 -1.61 2.33; O 123: 0.09 2.74 -0.97; O 89: -2.58 -0.65 -1.45; O 161: -2.00 -2.49 0.20; O 104: 1.74 0.73 2.61; O 87: -0.55 2.79 1.58; O 98: -3.13 0.07 1.39; O 150: -0.76 -2.54 -2.46; O 162: 2.50 2.60 0.16; Ga 53: -3.51 -1.28 0.22; Ga 62: 0.96 3.57 0.69; O 171: -2.78 2.56 -0.18; Ga 70: -0.33 0.67 -3.79; In 8: 3.51 1.19 1.27; In 46: -0.52 -3.58 1.60", "about_this_form": ["In r²SCAN this form's highest filled level lies 0.3 to 0.7 eV under the conduction edge. "], "O": "atom 89", "is": "the most changed O within 4 Å", "neighbours_(and_how_many_O_each_metal_has)": "Ga at 2.02 Å (5 O), Ga at 2.02 Å (5 O), In at 2.11 Å (5 O), In at 2.36 Å (6 O)", "from_the_defect_Å": 3.03, "in_the_perfect_film": "Ga at 1.98 Å (5 O), In at 2.08 Å (5 O), In at 2.16 Å (6 O)", "moved_from_there_Å": 0.78, "initial-state_shift_in_r²SCAN_eV": 0.16, "of_which_the_change_from_the_perfect_film_eV": 0.63, "absorption_in_the_perfect_film": {"cross-section_in_Mb_at_every_0.5_eV_from_528_eV": {"r²SCAN, whole hole": "0.00 0.00 0.00 0.00 0.02 0.05 0.10 0.20 0.35 0.57 0.83 0.95 1.01 0.94 0.66 0.44 0.45 0.63 0.74 0.77 0.76 0.80 0.89 0.88 0.75 0.58 0.45 0.39 0.35 0.32 0.27 0.23 0.24 0.26 0.29 0.32 0.35 0.38 0.38 0.38 0.40", "r²SCAN, half a hole": "0.00 0.00 0.00 0.01 0.04 0.08 0.13 0.22 0.35 0.59 0.81 0.91 1.02 0.99 0.71 0.52 0.60 0.72 0.78 0.83 0.85 0.96 1.09 1.12 1.04 0.85 0.66 0.54 0.48 0.40 0.32 0.30 0.29 0.31 0.33 0.36 0.41 0.42 0.42 0.45 0.43", "LAK, whole hole": "0.00 0.00 0.00 0.00 0.02 0.05 0.10 0.19 0.35 0.56 0.82 0.92 0.97 0.93 0.67 0.43 0.43 0.61 0.71 0.72 0.72 0.75 0.84 0.84 0.73 0.57 0.45 0.39 0.36 0.33 0.28 0.24 0.25 0.27 0.30 0.33 0.35 0.37 0.36 0.37 0.39"}, "peaks_in_eV_(and_Mb)": {"r²SCAN, whole hole": "534.1 (1.01), 539.2 (0.90)", "r²SCAN, half a hole": "534.2 (1.04), 539.3 (1.12)", "LAK, whole hole": "534.2 (0.99), 539.2 (0.86)"}, "edge_eV": {"r²SCAN, whole hole": 531.69, "r²SCAN, half a hole": 531.64, "LAK, whole hole": 531.7}, "mean_energy_eV": {"r²SCAN, whole hole": 538.39, "r²SCAN, half a hole": 538.61, "LAK, whole hole": 538.41}}, "absorption_with_the_defect": {"cross-section_in_Mb_at_every_0.5_eV_from_528_eV": {"r²SCAN, whole hole": "0.00 0.00 0.00 0.00 0.01 0.04 0.11 0.20 0.34 0.55 0.81 0.93 0.83 0.75 0.73 0.69 0.56 0.52 0.63 0.77 0.82 0.74 0.71 0.71 0.74 0.74 0.63 0.50 0.44 0.43 0.43 0.40 0.36 0.34 0.34 0.32 0.29 0.29 0.31 0.34 0.36", "r²SCAN, half a hole": "0.00 0.00 0.00 0.01 0.05 0.10 0.16 0.24 0.40 0.63 0.89 0.96 0.83 0.78 0.85 0.75 0.59 0.61 0.74 0.86 0.86 0.86 0.88 0.93 0.96 0.87 0.72 0.63 0.59 0.59 0.57 0.50 0.46 0.44 0.40 0.36 0.35 0.36 0.38 0.39 0.39", "LAK, whole hole": "0.00 0.00 0.00 0.00 0.01 0.05 0.12 0.21 0.34 0.55 0.78 0.87 0.79 0.74 0.73 0.66 0.52 0.49 0.59 0.75 0.80 0.71 0.67 0.68 0.70 0.70 0.61 0.49 0.44 0.42 0.43 0.41 0.36 0.35 0.34 0.31 0.28 0.29 0.31 0.35 0.36"}, "peaks_in_eV_(and_Mb)": {"r²SCAN, whole hole": "533.4 (0.93), 537.9 (0.82), 540.3 (0.75)", "r²SCAN, half a hole": "533.3 (0.96), 535.0 (0.85), 539.9 (0.96)", "LAK, whole hole": "533.4 (0.87), 537.8 (0.80), 540.2 (0.71)"}, "edge_eV": {"r²SCAN, whole hole": 531.7, "r²SCAN, half a hole": 531.53, "LAK, whole hole": 531.67}, "mean_energy_eV": {"r²SCAN, whole hole": 538.59, "r²SCAN, half a hole": 538.72, "LAK, whole hole": 538.59}}, "change_from_the_perfect_film_eV": {"edge": {"r²SCAN, whole hole": 0.01, "r²SCAN, half a hole": -0.11, "LAK, whole hole": -0.03}, "mean energy": {"r²SCAN, whole hole": 0.2, "r²SCAN, half a hole": 0.11, "LAK, whole hole": 0.19}}, "run_times": ["r²SCAN ground state, with core levels and field gradients, in VASP, 2 runs (179 to 180 atoms): 813 to 1,107 s each on 16 vCPUs (AMD EPYC).", "r²SCAN single point with a core hole, and its absorption at that density, in VASP, 2 runs (179 to 180 atoms): 2,088 to 2,341 s each on 16 vCPUs (Intel Xeon).", "r²SCAN single point with half a core hole, and its absorption at that density, in VASP, 2 runs (179 to 180 atoms): 2,318 to 4,231 s each on 16 vCPUs (AMD EPYC, Intel Xeon).", "LAK single point with a core hole, and its absorption at that density, in VASP, 2 runs (179 to 180 atoms): 2,559 to 2,756 s each on 16 vCPUs (AMD EPYC, Intel Xeon).", "LAK ground state, with core levels and field gradients, in VASP, 2 runs (179 to 180 atoms): 707 to 1,154 s each on 16 vCPUs (AMD EPYC, Intel Xeon)."]}